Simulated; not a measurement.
{"formula": "BaNdAgS3", "space_group": "Cmcm", "property": "refractive index and optical absorption", "method": {"name": "r²SCAN+rVV10 by independent particles, moved to HSE06's gap, without excitons, local fields, phonons or spin–orbit coupling", "program": "our DFT code", "known_error": "We have no test with 4f electrons held in the core, and in our tests on 54 other crystals with direct gaps over 1.2 eV, it missed the refractive index measured below the gap by 3% on average."}, "notes": ["The 4f electrons of Nd are held in the core, so every transition from or to them is missing, and the real crystal can absorb light below these onsets.", "The onsets share the error of HSE06's gap. In our tests on 80 compounds of Cu or Ag, HSE06 missed the measured gap by 0.35 eV on average, and was usually too narrow.", "Coordinates of k are in the reciprocal axes of the conventional cell.", "The remaining notes are on the crystal's structure and ground state.", "Nd is calculated as trivalent, with its 4f electrons held in the core, so their moment and levels are left out. Its PAW file is pslibrary's, regenerated with an added f projector that was set by agreement with VASP.", "r²SCAN+rVV10 puts Cu's and Ag's filled d levels too high, so such a compound's gap is typically 0.6 to 1.1 eV too narrow, and can close."], "caution": "The crystal's structure or ground state is in some doubt; see the notes after the results.", "structure": {"cell": {"a": 4.183, "b": 13.701, "c": 10.534}, "sites": [["Ag", "4c", 0, 0.4708, 0.25], ["Ba", "4c", 0, 0.747, 0.25], ["Nd", "4a", 0, 0, 0], ["S", "4c", 0, 0.0792, 0.25], ["S", "8f", 0, 0.3623, 0.0572]], "relaxed_in": "r²SCAN+rVV10", "starting_structure": "a calculated one from the Open Quantum Materials Database"}, "values": {"refractive_index_at_long_wavelengths": 2.44, "electronic_permittivity": 5.94, "refractive_index_at_589_nm": 2.58, "refractive_index_at_589_nm_by_polarisation": {"along a": 2.63, "along b": 2.54, "along c": 2.58}, "birefringence_at_long_wavelengths": 0.068, "birefringence_at_589_nm": 0.084, "abbe_number": null, "onset_of_direct_absorption_at_1_per_μm_eV": 2.88, "onset_above_band_gap_eV": 0.44, "onset_of_direct_absorption_at_10_per_μm_eV": 3.83, "direct_absorption_at_589_nm_per_μm": 0, "efficiency_of_an_ideal_solar_cell_0.5_μm_thick_by_direct_absorption_percent": 5.0}, "ground_state": {"method": "r²SCAN+rVV10", "program": "our DFT code", "energy_above_hull_meV_per_atom": 0, "magnetic_order_without_4f_moments": "none"}, "notes_on_the_results": {"notes": ["Every transition is moved up by 0.57 eV, which makes the least direct gap 2.71 eV, as in HSE06. The band gap in HSE06 is 2.43 eV, and without phonons nothing is absorbed between the two.", "The transition across r²SCAN+rVV10's least direct gap, at the zone-boundary point k = (0, 1, 0), is weak: its Kane energy 2|p|²/m is 0.08 eV, as a mean over polarisations (0.00 along a, 0.00 along b and 0.23 along c). The first transition at that point whose mean Kane energy is 1 eV or more lies 1.14 eV higher.", "Some polarisation reaches 1 per μm at 2.81 eV, and at 3.29 eV all of them do, a spread of 0.48 eV. By axis, it is first reached at 2.81 eV along a, 3.02 eV along b and 3.29 eV along c.", "Up to 10 eV, the mean ε₂, smoothed by 0.1 eV, has peaks of 9.5 at 4.5 eV and 7.5 at 6.3 eV.", "The mean index rises by 0.1316 from 656 to 486 nm, for an Abbe number of 12.1, which doesn't count, since the crystal absorbs at or near those wavelengths.", "Sunlight (AM1.5G) offers 7.1 mA/cm² above the band gap of 2.43 eV, of which a film 500 nm thick on a mirror, with no reflection at its front, absorbs 2.6 by direct transitions. With only the radiative loss of a perfect absorber with that gap, a film's efficiency would be 5.0%.", "The remaining notes are on the crystal's structure and ground state.", "Learned potentials relaxed some other structures of this formula and put them higher, and DFT didn't calculate them, so one may still be lower."]}, "run_times": {"this_property": ["Our DFT code, HSE06 single point with band energies (12 atoms, 48 k-points, bands at 1 k-point): 2.9 min on 16 vCPUs (Intel Xeon).", "Our DFT code, r²SCAN+rVV10 single point with independent-particle optics (12 atoms, 81 k-points, 134 bands, k·p interpolation between the k-points): 1.7 min on 4 vCPUs (Intel Xeon).", "Our DFT code, r²SCAN+rVV10 single point with independent-particle optics (12 atoms, 81 k-points, 1 k-point for the optics, 42 empty bands): 41 s on 4 vCPUs (Intel Xeon).", "Together these used 56 vCPU-minutes."]}}